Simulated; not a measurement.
{"material": "amorphous Mg₁O₀.₆₁N₀.₂₆ on monolayer WSe₂", "family": "amorphous insulators on monolayer channels", "design": {"channel": "WSe2", "host": "Mg", "guest": null, "share": 0.3, "nitrogen": 0.3}, "what": "one periodic stack of amorphous Mg₁O₀.₆₁N₀.₂₆ and monolayer WSe₂, with two interfaces", "formula": "Mg88W12H8N24O56Se24", "method": "A stack is periodic, with one perfect trigonal prismatic sheet of 12 formula units between the two faces of a film of the insulator. The film was melted and quenched alone by the learned potential PET-MAD, with every mass set to 25 u, and four hydrogens on each face, which extra anions balance (two H₂O in an oxide). Restraints kept it within 21 Å, the anions apart, and each hydrogen on an anion near its face. That potential, with D3's dispersion, laid the sheet on the film and set the stack's height. Then r²SCAN+rVV10 relaxed its atoms for up to about eight steps at Γ, and r²SCAN at one other k-point lined up the sheet and the film's middle by the potentials at their atoms. The insulator's edges are medians over 6 cells of the glass alone, which PET-MAD quenched and r²SCAN relaxed. They are from PBE0 with 1/ε∞ of exact exchange, in one snapshot of PET-MAD's zero-point and 300 K vibrations. The sheet is cut from the 2H crystal, as r²SCAN+rVV10 relaxes that. Its edges are the free sheet's in HSE06, each moved as spin–orbit coupling moves r²SCAN's. The code is our DFT code, but for the crystal, the spin–orbit shifts and the glass's ε∞, which are VASP's.", "check_against_measurements": {"summary": "This method failed its check, against 20 barriers for holes by photoemission on MoS₂ and WS₂ of one or more layers. A change of insulator was 1.31 eV off (root mean square), where 0.5 was allowed and predicting no change gives 1.28. The values were 1.0 eV off, and the worst, one each of TiO₂ and ZnO, 2.5 eV. Three changes of channel on silica were 0.95 eV off, against 0.57. Six conduction edges by internal photoemission were from 0.4 eV too low to 1.4 eV too high. These figures are from before hydrogen was tethered to the anions in the melt. The channel's gap, which the barrier for electrons subtracts, is unchecked, as are the density, the permittivity and the bonds.", "properties": {}}, "caveats": ["The barriers rest on the dipoles of the film's faces, which the potential and the assumed amount of hydrogen set, and the standard errors leave that out. The potential feels no long-range field, and nothing keeps a film unpolarised. So a stack's barriers are for the film's middle, between faces whose own can differ by 2 eV. An insulator that is grown on a sheet may meet it quite differently, and its screening of the sheet's gap isn't included.", "A stack has a gap if r²SCAN gives it over 0.3 eV at its one k-point. The others are averaged in, and the mean is unsound if they are the majority.", "By our own rule, a cell is partly crystallised if its cations' strongest Bragg peak is over half a perfect crystal's. Glassy ones have 0.15 to 0.4 of it, and some lie between.", "The hybrid's gaps of these glasses can miss those of real films by about 2 eV either way. Silica's is 9.9 eV against a measured 8.9 (Afanas'ev and Stesmans, 2000).", "The quick quench leaves defects in some films, such as molecules of water, or silicon with under four anions."], "this_stack": {"electron_barrier_ev": 1.583, "hole_barrier_ev": -0.092, "r2scan_gap_at_one_k_point_ev": 0.147}, "mean_of_all_stacks": {"electron_barrier_ev": 1.495, "hole_barrier_ev": -0.004, "percent_with_a_gap": 75.0}, "partly_crystallised": false, "strongest_bragg_peak_of_the_cations": 0.174, "closest_pair_across_without_hydrogen": {"atoms": "Se–Mg", "angstrom": 2.71}, "hydrogens_on_no_anion": 0, "oxygens_with_two_or_more_hydrogens": 0, "quench_ps": 15.3, "structure_from_learned_potential": {"lattice_angstrom": [[11.424, 0.0, 0.0], [-5.712, 9.894, 0.0], [0.0, 0.0, 26.67]], "sites_fractional": [["W", 0.1565, 0.6572, 0.0612], ["Se", 0.8235, 0.3217, 0.9986], ["Se", 0.8272, 0.3223, 0.1225], ["W", 0.3216, 0.9891, 0.0633], ["Se", 0.9909, 0.6565, 0.9983], ["Se", 0.9896, 0.6559, 0.1239], ["W", 0.1584, 0.1547, 0.0601], ["Se", 0.8249, 0.8224, 0.9976], ["Se", 0.8228, 0.8222, 0.1231], ["W", 0.3245, 0.4894, 0.0596], ["Se", 0.9909, 0.1543, 0.9975], ["Se", 0.9904, 0.1531, 0.1205], ["W", 0.4911, 0.8236, 0.0615], ["Se", 0.1578, 0.4913, 0.9977], ["Se", 0.1583, 0.49, 0.1216], ["W", 0.4873, 0.3213, 0.0609], ["Se", 0.1582, 0.9878, 0.9984], ["Se", 0.1545, 0.9891, 0.1247], ["W", 0.6575, 0.6578, 0.06], ["Se", 0.3235, 0.3218, 0.9972], ["Se", 0.322, 0.3229, 0.1228], ["W", 0.8222, 0.9871, 0.0602], ["Se", 0.491, 0.658, 0.9976], ["Se", 0.4901, 0.6552, 0.1221], ["W", 0.6571, 0.1558, 0.0619], ["Se", 0.3246, 0.8255, 0.0007], ["Se", 0.3235, 0.8216, 0.1246], ["W", 0.826, 0.4892, 0.0608], ["Se", 0.4869, 0.1536, 0.0011], ["Se", 0.4913, 0.1581, 0.1248], ["W", 0.9904, 0.8227, 0.0612], ["Se", 0.657, 0.4879, 0.9985], ["Se", 0.6567, 0.4896, 0.1206], ["W", 0.9915, 0.3225, 0.0596], ["Se", 0.6562, 0.9896, 0.9988], ["Se", 0.6582, 0.9896, 0.1238], ["Mg", 0.2532, 0.5312, 0.7782], ["O", 0.8752, 0.9849, 0.2747], ["Mg", 0.5939, 0.7215, 0.3792], ["O", 0.853, 0.1049, 0.8093], ["O", 0.2885, 0.121, 0.395], ["O", 0.8073, 0.5762, 0.8669], ["O", 0.7858, 0.4903, 0.332], ["N", 0.6123, 0.1697, 0.8991], ["Mg", 0.5615, 0.0586, 0.5246], ["Mg", 0.018, 0.3133, 0.3743], ["Mg", 0.6706, 0.3575, 0.5097], ["O", 0.8746, 0.9787, 0.4861], ["Mg", 0.3569, 0.431, 0.6666], ["N", 0.9851, 0.0825, 0.5892], ["Mg", 0.5204, 0.2822, 0.661], ["Mg", 0.391, 0.1212, 0.3302], ["O", 0.453, 0.5141, 0.3215], ["Mg", 0.9036, 0.7212, 0.3398], ["O", 0.9598, 0.7814, 0.2681], ["Mg", 0.0157, 0.2175, 0.6557], ["N", 0.3921, 0.597, 0.6203], ["O", 0.515, 0.7249, 0.5201], ["Mg", 0.6355, 0.5355, 0.312], ["Mg", 0.5497, 0.2451, 0.8063], ["O", 0.8793, 0.1235, 0.3799], ["Mg", 0.8712, 0.5894, 0.2398], ["Mg", 0.9131, 0.8629, 0.4424], ["N", 0.6559, 0.9985, 0.5977], ["O", 0.047, 0.595, 0.8013], ["Mg", 0.0176, 0.0875, 0.8266], ["Mg", 0.7216, 0.5747, 0.5718], ["N", 0.1433, 0.86, 0.743], ["N", 0.3639, 0.7395, 0.7668], ["Mg", 0.4184, 0.239, 0.5452], ["Mg", 0.2957, 0.3426, 0.4719], ["O", 0.7492, 0.1644, 0.2805], ["Mg", 0.8354, 0.1208, 0.5584], ["N", 0.9292, 0.992, 0.6959], ["Mg", 0.7289, 0.8984, 0.8299], ["N", 0.5941, 0.6965, 0.8306], ["N", 0.4701, 0.2751, 0.2717], ["O", 0.549, 0.461, 0.6627], ["O", 0.6056, 0.7913, 0.2348], ["Mg", 0.0316, 0.9997, 0.5291], ["O", 0.1531, 0.1836, 0.3026], ["O", 0.3689, 0.8448, 0.652], ["O", 0.9958, 0.9313, 0.3704], ["Mg", 0.9727, 0.718, 0.6098], ["O", 0.466, 0.3473, 0.8278], ["Mg", 0.8821, 0.3328, 0.2413], ["Mg", 0.3029, 0.0561, 0.7534], ["Mg", 0.4751, 0.8064, 0.5799], ["Mg", 0.5794, 0.9406, 0.669], ["Mg", 0.2214, 0.2838, 0.7458], ["Mg", 0.2227, 0.7957, 0.7994], ["O", 0.1783, 0.117, 0.7797], ["O", 0.2934, 0.686, 0.2989], ["Mg", 0.8752, 0.4668, 0.8388], ["Mg", 0.4447, 0.9841, 0.8753], ["Mg", 0.6863, 0.971, 0.2677], ["N", 0.6115, 0.7932, 0.6952], ["Mg", 0.1809, 0.8004, 0.679], ["Mg", 0.6225, 0.5463, 0.463], ["N", 0.3871, 0.4859, 0.7423], ["Mg", 0.0707, 0.9764, 0.2878], ["Mg", 0.776, 0.3973, 0.3976], ["O", 0.1457, 0.8988, 0.6221], ["O", 0.7366, 0.727, 0.3329], ["O", 0.2327, 0.9555, 0.3061], ["Mg", 0.7814, 0.781, 0.2567], ["Mg", 0.3848, 0.6979, 0.6875], ["O", 0.0198, 0.3684, 0.3072], ["O", 0.8969, 0.8895, 0.812], ["O", 0.9522, 0.2638, 0.5021], ["N", 0.0778, 0.8685, 0.4791], ["Mg", 0.9104, 0.3958, 0.5567], ["O", 0.1523, 0.19, 0.8767], ["O", 0.7516, 0.2993, 0.7993], ["Mg", 0.1426, 0.5809, 0.865], ["Mg", 0.4469, 0.5018, 0.8376], ["O", 0.4582, 0.4179, 0.4258], ["O", 0.1203, 0.338, 0.7879], ["Mg", 0.0878, 0.4301, 0.4705], ["Mg", 0.9751, 0.6616, 0.7467], ["Mg", 0.1763, 0.9043, 0.381], ["O", 0.3989, 0.6494, 0.4055], ["O", 0.1738, 0.3219, 0.4085], ["N", 0.6087, 0.8882, 0.339], ["Mg", 0.9758, 0.5127, 0.3287], ["N", 0.7875, 0.7162, 0.6276], ["Mg", 0.1602, 0.7617, 0.2866], ["Mg", 0.2621, 0.0626, 0.4684], ["Mg", 0.6961, 0.0952, 0.3529], ["Mg", 0.7644, 0.5414, 0.6737], ["Mg", 0.823, 0.936, 0.3474], ["Mg", 0.1027, 0.2676, 0.5503], ["Mg", 0.353, 0.4703, 0.3838], ["Mg", 0.706, 0.2509, 0.7263], ["Mg", 0.4354, 0.7381, 0.8493], ["O", 0.0318, 0.3091, 0.2197], ["O", 0.2911, 0.5313, 0.8548], ["O", 0.635, 0.0577, 0.7265], ["O", 0.7263, 0.2425, 0.5458], ["Mg", 0.4493, 0.6612, 0.2789], ["Mg", 0.9879, 0.1862, 0.2791], ["N", 0.3162, 0.861, 0.4143], ["Mg", 0.6582, 0.1853, 0.6123], ["Mg", 0.7676, 0.684, 0.8175], ["Mg", 0.6004, 0.4045, 0.2158], ["O", 0.9843, 0.4498, 0.4023], ["Mg", 0.9566, 0.638, 0.4908], ["O", 0.7278, 0.3426, 0.66], ["Mg", 0.2377, 0.8244, 0.489], ["Mg", 0.4429, 0.5417, 0.5506], ["Mg", 0.0269, 0.9445, 0.7533], ["Mg", 0.6632, 0.2878, 0.2967], ["N", 0.4742, 0.1597, 0.484], ["O", 0.4629, 0.1544, 0.6056], ["Mg", 0.1342, 0.143, 0.3761], ["O", 0.3765, 0.884, 0.5414], ["O", 0.2231, 0.1777, 0.5144], ["Mg", 0.4065, 0.7999, 0.3608], ["N", 0.2517, 0.4606, 0.5162], ["Mg", 0.9435, 0.3085, 0.7869], ["Mg", 0.548, 0.4482, 0.7443], ["Mg", 0.8181, 0.0654, 0.7326], ["N", 0.0276, 0.3678, 0.6071], ["Mg", 0.1514, 0.6584, 0.4067], ["O", 0.3186, 0.4864, 0.2379], ["Mg", 0.5264, 0.6905, 0.7593], ["Mg", 0.481, 0.2604, 0.4192], ["Mg", 0.1592, 0.5069, 0.2606], ["Mg", 0.7873, 0.785, 0.7074], ["O", 0.7529, 0.3865, 0.2316], ["Mg", 0.8167, 0.9226, 0.6258], ["Mg", 0.495, 0.9483, 0.776], ["O", 0.1398, 0.625, 0.4788], ["N", 0.887, 0.5597, 0.5579], ["Mg", 0.1356, 0.3449, 0.8639], ["O", 0.7079, 0.737, 0.4382], ["Mg", 0.2953, 0.174, 0.8424], ["O", 0.2049, 0.243, 0.6709], ["O", 0.6904, 0.5861, 0.2412], ["Mg", 0.3315, 0.3429, 0.2809], ["Mg", 0.0947, 0.0412, 0.6453], ["N", 0.3982, 0.0506, 0.8143], ["Mg", 0.3343, 0.9556, 0.6017], ["Mg", 0.3535, 0.6524, 0.4774], ["Mg", 0.7252, 0.1449, 0.8448], ["O", 0.5122, 0.2505, 0.7323], ["O", 0.7649, 0.4928, 0.4544], ["Mg", 0.6717, 0.856, 0.4837], ["O", 0.5844, 0.9468, 0.8424], ["Mg", 0.9406, 0.421, 0.6631], ["N", 0.2834, 0.7813, 0.8757], ["O", 0.9045, 0.2704, 0.7123], ["Mg", 0.8454, 0.116, 0.4537], ["O", 0.9919, 0.616, 0.6734], ["O", 0.9864, 0.3903, 0.8663], ["Mg", 0.5005, 0.0348, 0.4292], ["N", 0.5518, 0.4479, 0.534], ["N", 0.5939, 0.2017, 0.371], ["N", 0.7679, 0.6099, 0.7456], ["Mg", 0.2093, 0.5185, 0.5867], ["O", 0.0304, 0.5738, 0.2565], ["Mg", 0.5863, 0.6484, 0.6456], ["O", 0.6461, 0.0142, 0.4654], ["O", 0.0607, 0.7034, 0.3552], ["H", 0.0407, 0.2831, 0.1863], ["H", 0.5871, 0.7665, 0.1998], ["H", 0.3133, 0.4732, 0.2021], ["H", 0.426, 0.1955, 0.2467], ["H", 0.2416, 0.7944, 0.9076], ["H", 0.7665, 0.5628, 0.8994], ["H", 0.6012, 0.2523, 0.9025], ["H", 0.6584, 0.1713, 0.9319]]}, "structure_after_r2scan": {"lattice_angstrom": [[11.424, 0.0, 0.0], [-5.712, 9.894, 0.0], [0.0, 0.0, 26.67]], "sites_fractional": [["W", 0.1403, 0.6464, 0.0567], ["Se", 0.809, 0.3131, 0.9939], ["Se", 0.8099, 0.3113, 0.1188], ["W", 0.3049, 0.977, 0.0585], ["Se", 0.9737, 0.645, 0.9933], ["Se", 0.9728, 0.6452, 0.1194], ["W", 0.1405, 0.1442, 0.0552], ["Se", 0.8066, 0.8103, 0.9923], ["Se", 0.8057, 0.8111, 0.1186], ["W", 0.3081, 0.4787, 0.0553], ["Se", 0.9734, 0.1436, 0.9921], ["Se", 0.9722, 0.1412, 0.1165], ["W", 0.4723, 0.8111, 0.0567], ["Se", 0.1414, 0.4804, 0.9929], ["Se", 0.1414, 0.4793, 0.1177], ["W", 0.4697, 0.3103, 0.0566], ["Se", 0.1409, 0.977, 0.9934], ["Se", 0.1373, 0.978, 0.1196], ["W", 0.6396, 0.6462, 0.0555], ["Se", 0.3064, 0.3111, 0.9924], ["Se", 0.304, 0.3109, 0.1188], ["W", 0.8054, 0.9759, 0.0552], ["Se", 0.4735, 0.6464, 0.9925], ["Se", 0.4734, 0.6444, 0.1185], ["W", 0.6405, 0.1462, 0.0568], ["Se", 0.3067, 0.8132, 0.9952], ["Se", 0.3062, 0.81, 0.1206], ["W", 0.8087, 0.4776, 0.0564], ["Se", 0.4689, 0.1429, 0.9959], ["Se", 0.4739, 0.1461, 0.1202], ["W", 0.9726, 0.8111, 0.0562], ["Se", 0.6392, 0.4764, 0.9939], ["Se", 0.6393, 0.478, 0.1172], ["W", 0.9743, 0.3111, 0.0553], ["Se", 0.6382, 0.9781, 0.9937], ["Se", 0.641, 0.9788, 0.1187], ["Mg", 0.2589, 0.5257, 0.7807], ["O", 0.8794, 0.9882, 0.2754], ["Mg", 0.5965, 0.7278, 0.3803], ["O", 0.8549, 0.1032, 0.8114], ["O", 0.2922, 0.1275, 0.3951], ["O", 0.7972, 0.565, 0.8695], ["O", 0.7919, 0.496, 0.3291], ["N", 0.6099, 0.1646, 0.8993], ["Mg", 0.567, 0.0651, 0.5247], ["Mg", 0.0221, 0.3184, 0.3742], ["Mg", 0.6768, 0.3629, 0.5095], ["O", 0.8811, 0.9843, 0.4864], ["Mg", 0.3627, 0.433, 0.6708], ["N", 0.9932, 0.0872, 0.5905], ["Mg", 0.5255, 0.2849, 0.6633], ["Mg", 0.3938, 0.1253, 0.3307], ["O", 0.4526, 0.517, 0.3205], ["Mg", 0.9067, 0.7255, 0.3417], ["O", 0.9626, 0.7839, 0.2693], ["Mg", 0.0223, 0.2207, 0.6573], ["N", 0.3949, 0.5972, 0.6228], ["O", 0.5193, 0.7302, 0.5215], ["Mg", 0.6355, 0.5388, 0.3123], ["Mg", 0.5493, 0.2446, 0.8099], ["O", 0.8845, 0.1287, 0.3803], ["Mg", 0.869, 0.5888, 0.2447], ["Mg", 0.9183, 0.8677, 0.4432], ["N", 0.6635, 0.0031, 0.5993], ["O", 0.047, 0.5966, 0.8052], ["Mg", 0.0186, 0.0863, 0.8296], ["Mg", 0.7295, 0.5821, 0.5707], ["N", 0.1454, 0.8586, 0.7443], ["N", 0.366, 0.7335, 0.7687], ["Mg", 0.4249, 0.2452, 0.5457], ["Mg", 0.302, 0.3491, 0.4726], ["O", 0.7568, 0.1711, 0.2809], ["Mg", 0.8433, 0.129, 0.5609], ["N", 0.9337, 0.9931, 0.6984], ["Mg", 0.7322, 0.8948, 0.8323], ["N", 0.598, 0.6917, 0.8331], ["N", 0.4717, 0.2788, 0.2706], ["O", 0.5543, 0.4645, 0.6644], ["O", 0.6097, 0.7979, 0.2345], ["Mg", 0.0375, 0.005, 0.5298], ["O", 0.1555, 0.1883, 0.3032], ["O", 0.3755, 0.851, 0.6538], ["O", 0.9995, 0.9352, 0.3704], ["Mg", 0.9788, 0.7225, 0.6095], ["O", 0.4678, 0.3353, 0.8448], ["Mg", 0.8904, 0.3428, 0.2425], ["Mg", 0.3033, 0.0528, 0.7564], ["Mg", 0.4815, 0.8139, 0.5807], ["Mg", 0.5876, 0.9445, 0.6704], ["Mg", 0.2261, 0.2793, 0.7494], ["Mg", 0.2261, 0.7909, 0.7991], ["O", 0.1813, 0.1141, 0.7848], ["O", 0.2973, 0.6933, 0.2984], ["Mg", 0.8764, 0.4646, 0.8419], ["Mg", 0.4486, 0.9786, 0.8759], ["Mg", 0.692, 0.9765, 0.2689], ["N", 0.6121, 0.791, 0.6975], ["Mg", 0.184, 0.8016, 0.6797], ["Mg", 0.6272, 0.5522, 0.4633], ["N", 0.3956, 0.4766, 0.7498], ["Mg", 0.0715, 0.9801, 0.2899], ["Mg", 0.7795, 0.4016, 0.3965], ["O", 0.1506, 0.9015, 0.6234], ["O", 0.7384, 0.7295, 0.3335], ["O", 0.2352, 0.9614, 0.306], ["Mg", 0.7843, 0.7843, 0.2584], ["Mg", 0.3903, 0.7047, 0.6889], ["O", 0.0277, 0.3742, 0.3065], ["O", 0.9013, 0.8883, 0.816], ["O", 0.9583, 0.2692, 0.5031], ["N", 0.0832, 0.8732, 0.4791], ["Mg", 0.9167, 0.4017, 0.5569], ["O", 0.1476, 0.1842, 0.8825], ["O", 0.7553, 0.2988, 0.8018], ["Mg", 0.1456, 0.5795, 0.8671], ["Mg", 0.4497, 0.4928, 0.8375], ["O", 0.4633, 0.4248, 0.4253], ["O", 0.1229, 0.3329, 0.7915], ["Mg", 0.0946, 0.4344, 0.4709], ["Mg", 0.978, 0.6607, 0.748], ["Mg", 0.1809, 0.9102, 0.3814], ["O", 0.3982, 0.6534, 0.4055], ["O", 0.1772, 0.3281, 0.4093], ["N", 0.6138, 0.8946, 0.3395], ["Mg", 0.9825, 0.5185, 0.3296], ["N", 0.7928, 0.7201, 0.6279], ["Mg", 0.1601, 0.7679, 0.2868], ["Mg", 0.2675, 0.0682, 0.4687], ["Mg", 0.7013, 0.1012, 0.3537], ["Mg", 0.7741, 0.5464, 0.6731], ["Mg", 0.826, 0.9404, 0.3486], ["Mg", 0.1097, 0.272, 0.5512], ["Mg", 0.3556, 0.4751, 0.3837], ["Mg", 0.7102, 0.252, 0.7288], ["Mg", 0.4388, 0.7327, 0.8512], ["O", 0.0288, 0.3057, 0.2176], ["O", 0.2941, 0.5292, 0.8578], ["O", 0.6398, 0.058, 0.7289], ["O", 0.732, 0.248, 0.5468], ["Mg", 0.4527, 0.6668, 0.2784], ["Mg", 0.9909, 0.1901, 0.2789], ["N", 0.3228, 0.8699, 0.4137], ["Mg", 0.6631, 0.1893, 0.6131], ["Mg", 0.7738, 0.6833, 0.8191], ["Mg", 0.6038, 0.4096, 0.2156], ["O", 0.9868, 0.454, 0.4016], ["Mg", 0.9647, 0.6443, 0.49], ["O", 0.7318, 0.3438, 0.6618], ["Mg", 0.2455, 0.8311, 0.4889], ["Mg", 0.4469, 0.5455, 0.552], ["Mg", 0.0288, 0.9428, 0.7564], ["Mg", 0.6654, 0.2895, 0.2953], ["N", 0.4796, 0.1655, 0.4842], ["O", 0.4683, 0.16, 0.6067], ["Mg", 0.1374, 0.1488, 0.3771], ["O", 0.3819, 0.8906, 0.5425], ["O", 0.2282, 0.1827, 0.5144], ["Mg", 0.4126, 0.8091, 0.3603], ["N", 0.257, 0.4654, 0.5174], ["Mg", 0.9471, 0.3077, 0.7892], ["Mg", 0.5652, 0.4577, 0.7418], ["Mg", 0.8235, 0.0675, 0.7348], ["N", 0.0302, 0.3688, 0.6081], ["Mg", 0.1629, 0.6662, 0.4061], ["O", 0.3199, 0.491, 0.2368], ["Mg", 0.5294, 0.6861, 0.7614], ["Mg", 0.4864, 0.2672, 0.4196], ["Mg", 0.1662, 0.5162, 0.2616], ["Mg", 0.791, 0.7865, 0.7079], ["O", 0.7554, 0.3888, 0.2291], ["Mg", 0.8246, 0.9271, 0.6259], ["Mg", 0.4975, 0.9439, 0.7767], ["O", 0.1493, 0.6311, 0.4777], ["N", 0.8945, 0.5664, 0.5571], ["Mg", 0.1382, 0.3435, 0.867], ["O", 0.712, 0.7431, 0.4386], ["Mg", 0.2936, 0.1679, 0.8488], ["O", 0.2103, 0.2443, 0.6744], ["O", 0.6915, 0.5899, 0.2411], ["Mg", 0.3324, 0.3461, 0.2802], ["Mg", 0.0993, 0.0423, 0.6472], ["N", 0.4018, 0.0439, 0.8151], ["Mg", 0.3397, 0.9614, 0.6032], ["Mg", 0.3574, 0.6561, 0.4788], ["Mg", 0.7228, 0.1399, 0.8445], ["O", 0.5212, 0.2584, 0.7359], ["O", 0.7681, 0.4975, 0.453], ["Mg", 0.6772, 0.8615, 0.4854], ["O", 0.5862, 0.9404, 0.8441], ["Mg", 0.9437, 0.4212, 0.6647], ["N", 0.2863, 0.7784, 0.8786], ["O", 0.9096, 0.2727, 0.7146], ["Mg", 0.8515, 0.122, 0.4548], ["O", 0.9948, 0.6167, 0.6739], ["O", 0.9897, 0.3901, 0.8702], ["Mg", 0.5054, 0.0415, 0.4297], ["N", 0.5577, 0.454, 0.534], ["N", 0.5982, 0.2084, 0.3702], ["N", 0.7747, 0.614, 0.7459], ["Mg", 0.2129, 0.5215, 0.5887], ["O", 0.0318, 0.5752, 0.2562], ["Mg", 0.5912, 0.6515, 0.6457], ["O", 0.6517, 0.0199, 0.4655], ["O", 0.0658, 0.7084, 0.3556], ["H", 0.0332, 0.2752, 0.1845], ["H", 0.595, 0.7753, 0.1993], ["H", 0.3102, 0.4769, 0.2011], ["H", 0.4248, 0.1967, 0.2468], ["H", 0.2338, 0.8088, 0.9012], ["H", 0.7115, 0.5167, 0.8864], ["H", 0.5911, 0.2428, 0.902], ["H", 0.6632, 0.1736, 0.9309]]}, "definitions": "The barrier for holes is the channel's valence edge less the insulator's, and that for electrons is the insulator's conduction edge less the channel's. By our own rule, the glass's valence edge passes over one filled level for every 20 anions, which in oxides usually puts it 0.2 to 0.7 eV under the highest, and with nitrogen can put it further. Its conduction edge passes over up to as many empty levels that are spread over fewer than ten atoms.", "run_times": ["r²SCAN and HSE06 on the channel in our DFT code, 2 runs (3 to 12 atoms): 24 to 45 s each on 16 vCPUs (AMD EPYC, Intel Xeon).", "melt, quench and vibrations of the glass with PET-MAD, 6 runs (140 atoms): 3,152 to 3,461 s each on 4 vCPUs (AMD EPYC).", "r²SCAN relaxation of the glass in our DFT code, 6 runs (140 atoms): 93 to 361 s each on 16 vCPUs (AMD EPYC).", "levels of the glass in our DFT code, once with HSE06 and twice with dielectric-dependent PBE0, 6 runs (140 atoms): 344 to 725 s each on 16 vCPUs (AMD EPYC, Intel Xeon).", "melt and quench of the film with PET-MAD, 16 runs (176 atoms): 1,293 to 3,544 s each on 4 vCPUs (AMD EPYC, Intel Xeon).", "relaxation of the sheet on the film with PET-MAD and D3, 16 runs (212 atoms): 464 to 1,231 s each on 4 vCPUs (AMD EPYC, Intel Xeon).", "r²SCAN+rVV10 relaxation of the stack in our DFT code, 16 runs (212 atoms): 99 to 237 s each on 16 vCPUs (AMD EPYC, Intel Xeon)."]}